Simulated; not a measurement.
{"formula": "Sc3Rh4In", "space_group": "R-3m", "property": "plasma frequency and Fermi velocity", "method": {"name": "r²SCAN", "program": "The DFT code and BoltzTraP2 26.3.1", "known_error": "In our tests on 28 metals, its plasma frequencies missed the measured ones by 13% in the median and were mostly too high, most of all in the magnets Fe and FeSn, at 1.7 and 2.6 times the measured."}, "notes": ["BoltzTraP2 interpolated the bands from 8570 irreducible k-points. The sums over the Fermi surface are at 300 K, without spin–orbit coupling. The plasma frequency is Drude's, unscreened. All electrons are taken to have one mean free path λ, which isn't calculated. Correlations that make electrons heavier are left out."], "caution": "The crystal's structure or ground state is in some doubt; see the notes after the results.", "structure": {"cell": {"a": 4.531, "c": 22.16}, "sites": [["Sc", "3a", 0, 0, 0], ["Sc", "6c", 0, 0, 0.2473], ["Rh", "6c", 0, 0, 0.1225], ["Rh", "6c", 0, 0, 0.3735], ["In", "3b", 0, 0, 0.5]], "relaxed_in": "r²SCAN", "starting_structure": "a calculated one from the Alexandria database"}, "values": {"plasma_frequency_eV": 2.18, "rms_fermi_velocity_1e5_m_per_s": 3.94, "resistivity_times_mean_free_path_1e-16_ohm_m2": 43.9, "lowest_plasma_frequency_eV": 2.14, "highest_plasma_frequency_eV": 2.26, "resistivity_times_mean_free_path_along_best_axis_1e-16_ohm_m2": 42.3, "resistivity_times_mean_free_path_along_worst_axis_1e-16_ohm_m2": 44.7}, "ground_state": {"method": "r²SCAN", "program": "dft", "energy_above_hull_meV_per_atom": 12, "magnetic_order": "none"}, "notes_on_the_results": {"notes": ["The plasma frequency is 2.14 eV in the ab plane and 2.26 along c, with a root mean square of 2.18. On their own k-mesh, these sums have 0.19 states per eV and atom at the Fermi level.", "The resistivity times λ is 44.7 × 10⁻¹⁶ Ω m² in the ab plane and 42.3 along c, with a harmonic mean of 43.9.", "The remaining notes are on the crystal's structure and ground state.", "The crystal lies 12 meV per atom above another structure of this formula, one from our own calculations in space group Im-3m."]}, "run_times": {"this_property": ["r²SCAN single point with band energies, 2 runs (8 atoms, 392 k-points): 13 s (bands at 58 k-points) and 17 s (bands at 169 k-points) on 4 vCPUs (AMD EPYC).", "r²SCAN single point with band energies, 15 runs (8 atoms, 392 k-points): from 10 s (bands at 320 k-points) to 39 s (bands at 1,428 k-points) on 16 vCPUs (AMD EPYC), summing to 5.1 min.", "BoltzTraP2, band interpolation and Boltzmann transport, 5 runs (8 atoms): from 4 s (3 bands, 58 irreducible k-points) to 59 s (5 bands, 2,891 irreducible k-points) on 4 vCPUs (AMD EPYC), summing to 85 s.", "BoltzTraP2, band interpolation and Boltzmann transport (8 atoms, 5 bands, 8,570 irreducible k-points): 4.4 min on 32 vCPUs (AMD EPYC).", "Together these used 3.8 vCPU-hours."]}}